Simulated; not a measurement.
{"property": "how strain changes a point defect's energies", "host": "C54 TiSi2", "formula": "TiSi2", "defect": "W on a site of Ti", "symbol": "W_Ti", "method": "Plane-wave PAW DFT, in a supercell of 96 sites with 4×4×4 k-points, Methfessel–Paxton smearing of 0.2 eV and the defect's own symmetry, at 0 K and without vibrations, dispersion or spin–orbit coupling. It started on that site and was rattled and relaxed, and no other site was searched. PBEsol relaxed the atoms to 0.005 eV/Å without strain, and to 0.01 at each strain of the series. r²SCAN and RPBE each moved the atoms again, without strain. Each method has its own lattice and elastic constants, and its cutoff's middle is 390 eV in PBEsol, 450 eV in r²SCAN and 390 eV in RPBE. Each relaxed cell was searched for lower electronic states of that symmetry. A strained one starts from the unstrained structure and magnetic order, so another form may come lower under strain. Dipoles come from the stress less the perfect supercell's, averaged over the defect's own symmetry.", "known_error": "On about 4×4×4 k-points the main method (PBEsol, or RPBE in Fe, Co and Ni) missed 63 measured volumes of solutes and vacancies in elemental metals by just over 25% of their mean size on average, with every clear sign right, which narrowly fails a mark that was set beforehand. It was worst in iron and for both vacancies that were checked, whose contractions came out about twice the measured ones. No compound was checked. The series' departures from straight lines depend on the k-mesh, and are unsure.", "definitions": "Strain and stress are positive in tension. The conventional cell's a lies along x and its b in the plane of x and y, and tensors are listed as xx, yy, zz, yz, xz and xy. The elastic dipole is minus the formation energy's slope in the strain, with the atoms' chemical potentials fixed. The relaxation volume is that energy's slope in the pressure, where 1 Å³ is 6.24 meV/GPa. It's the crystal's change of volume at a fixed number of sites. An atom's listed neighbours are only its nearest, and may leave out bonds that are over about a tenth longer. Under biaxial strain the crystal is a film on the named plane with a free face, and under uniaxial stress a bar along the named direction with free sides, both by linear elasticity.", "notes": ["In this host the slopes under biaxial strain or uniaxial stress may depend on the k-mesh. In three of eight repeats on a finer k-mesh in non-cubic metals, a single defect's slope under biaxial strain or uniaxial stress moved by 12 to 17%, while its volume held."], "host_crystal": {"space_group": "Fddd", "a_b_c_Å": {"PBEsol": [4.761, 8.179, 8.499], "r²SCAN": [4.779, 8.228, 8.52], "RPBE": [4.836, 8.321, 8.611]}, "volume_per_atom_Å3": {"PBEsol": 13.79, "r²SCAN": 13.96, "RPBE": 14.44}, "bulk_modulus_GPa": {"PBEsol": 151, "r²SCAN": 147, "RPBE": 133}, "elastic_constants_in_PBEsol_GPa": {"C11": 336, "C12": 31, "C13": 87, "C22": 338, "C23": 27, "C33": 428, "C44": 76, "C55": 111, "C66": 124}}, "structure_in_PBEsol": {"point_group_within_0.04_Å": "222", "in_words": "One W has 4 Si at 2.55 Å and 6 Si at 2.74 to 2.75 Å, and lies on a site of Ti, which in the perfect crystal has 10 neighbours at a mean 2.66 Å.", "nearest_atoms_Å": ["W 0.00 0.00 0.00", "Si -1.21 0.74 -2.12", "Si 1.21 0.74 2.12", "Si -1.21 -0.74 2.12", "Si 1.21 -0.74 -2.12", "Si -2.39 -1.34 -0.01", "Si -2.39 1.34 0.01", "Si 2.39 -1.34 0.01", "Si 2.39 1.34 -0.01", "Si 0.00 -2.75 0.00", "Si 0.00 2.75 0.00"]}, "Bader_charges_and_volumes_in_PBEsol": "W +0.02 e and 16.5 Å³; the perfect host's Si -0.54 e and 15.6 Å³; the perfect host's Ti +1.08 e and 10.2 Å³", "elastic_dipole_eV": {"PBEsol": [-2.4, -2.3, -3.0, 0.0, 0.0, 0.0], "r²SCAN": [-2.8, -2.5, -3.5, 0.0, 0.0, 0.0], "RPBE": [-2.6, -2.3, -3.4, 0.0, 0.0, 0.0]}, "relaxation_volume_Å3": {"PBEsol": -2.7, "r²SCAN": -3.1, "RPBE": -3.2}, "agreement_of_the_methods": "Each of the defect's volumes and slopes has 3 methods. Of the 3 that aren't close to zero, they agree on every sign, and their range is a median 17% of the largest size. With PBEsol on 6×6×6 k-points, the relaxation volume of the defect is -2.6 Å³ against -2.7, which differs by 0% of the host's volume per atom. Its dipole's components change by up to 0.4 eV and its principal values by 0.4, of at most 3.0.", "series_in_PBEsol": {"hydrostatic_pressure": {"volume_change_%": [-1.5, 0.0, 1.5], "pressure_GPa": [2.35, 0.0, -2.19], "defect": {"change_in_formation_energy_meV": [-37, 0, 39], "mean_distance_from_W_to_its_10_nearest_Si_Å": [2.656, 2.667, 2.679]}}, "biaxial_strain_on_(0 0 1)": {"strain_%": [-2.0, -1.0, 0.0, 1.0, 2.0], "stress_GPa": [-7.89, -3.73, 0.0, 3.33, 6.28], "volume_change_per_unit_strain": 1.73, "defect": {"change_in_formation_energy_meV": [-81, -41, 0, 38, 77], "mean_distance_from_W_to_its_10_nearest_Si_Å": [2.635, 2.651, 2.667, 2.684, 2.699]}}, "uniaxial_stress_along_[1 0 0]": {"strain_%": [-1.0, 0.0, 1.0], "stress_GPa": [-3.27, 0.0, 3.06], "volume_change_per_unit_strain": 0.73, "defect": {"change_in_formation_energy_meV": [-16, 0, 16], "mean_distance_from_W_to_its_10_nearest_Si_Å": [2.659, 2.667, 2.675]}}}, "run_times": ["PBEsol relaxation, in the DFT code (96 atoms): 21 s on 32 vCPUs (AMD EPYC).", "PBEsol relaxation and search for lower states of the perfect supercell, in the DFT code, 2 runs (96 atoms): 91 to 112 s each on 32 vCPUs (AMD EPYC).", "PBEsol relaxation and search for lower states, in the DFT code, 2 runs (96 atoms): 292 to 407 s each on 32 vCPUs (AMD EPYC).", "PBEsol relaxations and searches for lower states under strain of the perfect supercell, in the DFT code, 3 runs (96 atoms): 197 to 378 s each on 32 vCPUs (AMD EPYC).", "PBEsol relaxations and searches for lower states under strain, in the DFT code, 3 runs (96 atoms): 517 to 1,213 s each on 32 vCPUs (AMD EPYC).", "r²SCAN relaxation and search for lower states of the perfect supercell, in the DFT code (96 atoms): 160 s on 32 vCPUs (AMD EPYC).", "r²SCAN relaxation and search for lower states, in the DFT code (96 atoms): 392 s on 32 vCPUs (AMD EPYC).", "RPBE relaxation and search for lower states of the perfect supercell, in the DFT code (96 atoms): 89 s on 32 vCPUs (AMD EPYC).", "RPBE relaxation and search for lower states, in the DFT code (96 atoms): 224 s on 32 vCPUs (AMD EPYC)."]}